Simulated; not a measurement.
{"formula": "SrSiO3", "space_group": "P2_1/c", "property": "point defect", "of": {"defect": "interstitial H"}, "method": {"name": "DD-RSH-CAM supercell at one k-point, with the atoms held where r²SCAN left them after a search in PBEsol, and corrected for its size", "program": "VASP 6.6.1, with our DFT code for the band gap and the permittivities, and pydefect 0.10.1 for the correction", "known_error": "Hydrogen's levels were 0.13 eV from measured ones on average in eight semiconductors, though in wide gaps it came out deep where a shallow state is also seen."}, "notes": ["Charges from +1 to −1 were calculated, in a supercell of 80 atoms whose images lie 9.6 Å apart. There, at one mean-value k-point, away from Γ, VASP relaxed eleven defect structures with PBEsol, and then, with r²SCAN, the best at each charge that the defect held. A relaxation stops, often at its first step in the second functional, once it is predicted to gain under 4 meV more in the first or 8 meV in the second, and that gain is counted. One that runs out of steps may have up to 50 meV left. The size correction (after Kumagai and Oba) uses a static permittivity of 7.5 to 10.2 by axis.", "Only its likeliest places were calculated, so a lower one may have been missed. Only the nearest neighbours are listed, so longer bonds may be left out.", "In our tests on nine oxides of Zn, Cd or main-group metals, DD-RSH-CAM's gap was always wider than the measured one, by 0.7 eV on average. So this gap may be too wide, and levels may lie nearer one edge or both than is given.", "The remaining notes are on the crystal's structure and ground state.", "The measured crystal that matches it was made under high pressure, and may be only metastable at normal pressure.", "A real form can lie above another if it is made at high pressure or temperature. DFT can also misrank two forms, as r²SCAN puts rutile above anatase, and hcp Co above bcc.", "The gap in r²SCAN is typically 20 to 30% too narrow, by our tests."], "caution": "Some of these results are doubtful; see the notes after them.", "values": {"host_band_gap_eV": 8.76, "stable_charges": [1, -1], "transition_levels": [{"charges": "+1/-1", "above_valence_band_eV": 6.05, "below_conduction_band_eV": 2.71}]}, "structure": {"cell": {"a": 7.476, "b": 6.079, "c": 13.487, "beta": 117}, "sites": [["Sr", "4e", 0.2151, 0.0994, 0.1256], ["Sr", "4e", 0.2565, 0.5907, 0.3404], ["Si", "4e", 0.1586, 0.0881, 0.4081], ["Si", "4e", 0.4505, 0.6498, 0.1183], ["O", "4e", 0.0122, 0.6163, 0.8529], ["O", "4e", 0.0564, 0.176, 0.8997], ["O", "4e", 0.3072, 0.0898, 0.3441], ["O", "4e", 0.318, 0.0596, 0.5422], ["O", "4e", 0.3979, 0.629, 0.5471], ["O", "4e", 0.4333, 0.6737, 0.2312]], "relaxed_in": "r²SCAN", "starting_structure": "a measured one from the Crystallography Open Database"}, "ground_state": {"method": "r²SCAN", "program": "our DFT code", "energy_above_hull_meV_per_atom": 26, "magnetic_order": "none"}, "notes_on_the_results": {"notes": ["VASP then ran DD-RSH-CAM on three of the defect's structures and on the perfect cell, with the atoms held. Those are the states that were stable in r²SCAN or might become so, and the hybrid hasn't tested any other charge. The valence-band top is the perfect cell's highest level, moved by r²SCAN's step from its k-point to the true top, and the gap of 8.8 eV is DD-RSH-CAM's by our DFT code. DD-RSH-CAM's share of exact exchange falls from 100% at short range to 35% at long range, which is the inverse of the crystal's electronic permittivity, and is half way between at 0.3 Å.", "As the Fermi level rises through the gap, the defect's charge goes from +1 to −1. (+1/−1) lies 6.05 eV above the valence-band top and 2.71 eV below the conduction-band bottom. It takes more than one electron at once (negative U), and there the charge 0 lies 1.34 eV higher.", "Counting from the valence-band top, the study from r²SCAN's energies, in HSE06's gap of 6.5 eV, has (+1/−1) at 4.35 eV. That puts (+1/−1) 2.16 eV below HSE06's conduction-band bottom.", "At a charge of +1, it has 2 O at 1.19 to 1.23 Å. At a charge of −1, it has 1 Si at 1.57 Å.", "At a charge of +1, DD-RSH-CAM leaves a force of 0.8 eV/Å, net of any in the perfect cell, on an atom, so that state might gain up to some tenths of an eV by relaxing.", "The remaining notes are on the crystal's structure and ground state.", "The crystal lies 26 meV per atom above another structure of this formula, a measured one (COD 2006166) in space group C2/c."]}, "run_times": {"this_property": ["Our DFT code, r²SCAN DFPT permittivity and Born charges with their ground state (40 atoms, 18 k-points, further k-points of its own for the field's response): 40 s on 16 vCPUs (AMD EPYC).", "Our DFT code, RPA@r²SCAN dielectric matrix at one q-point with its ground state (40 atoms, 2 k-points, 2,278 empty bands, 100 eV screening cutoff): 3.0 min on 16 vCPUs (Intel Xeon).", "Our DFT code, DD-RSH-CAM single point (40 atoms, 12 k-points): 4.3 min on 16 vCPUs (Intel Xeon).", "Our DFT code, DD-RSH-CAM's screened stand-in single point with band energies (40 atoms, 12 k-points, bands at 1 k-point): 1.8 min on 16 vCPUs (AMD EPYC).", "Our DFT code, r²SCAN single point (40 atoms, 18 k-points): 12 s on 4 vCPUs (AMD EPYC 9R45).", "Our DFT code, HSE06 single point with band energies (40 atoms, 12 k-points, bands at 1 k-point): 93 s on 16 vCPUs (Intel Xeon).", "Our DFT code, r²SCAN single point with band energies (40 atoms, 36 k-points, bands at 4 k-points): 27 s on 4 vCPUs (Intel Xeon 6975P-C).", "Our DFT code, r²SCAN DFPT Γ-point phonons, permittivity and Born charges with their ground state (40 atoms, 18 k-points, further k-points of its own for the field's response): 2.2 min on 16 vCPUs (AMD EPYC).", "pydefect, finite-size charge corrections, 13 runs: 2 to 3 s each on 4 vCPUs, summing to 36 s.", "Its runs, timed or not, include those on the perfect crystal, and the semilocal search for the defect's structures."]}}